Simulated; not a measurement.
{"formula": "Ba2Yb(BO3)2Cl", "space_group": "P2_1/m", "property": "effective masses", "method": {"name": "r²SCAN without spin–orbit coupling or phonons, as the bare bands' conductivity masses, averaged over each edge's carriers at 300 K", "program": "The DFT code and BoltzTraP2 26.3.1"}, "notes": ["A carrier's mass is the harmonic mean over directions.", "The distance to the next band is the least at one k-point, among the states within 0.1 eV of the edge.", "A density-of-states mass is that of one band with both spins which would hold as many carriers.", "Spin–orbit coupling on its heavy atoms can change the masses markedly.", "The moments are held in their order, which a real crystal may have lost at 300 K. Another order, even of nearly the same energy, can halve or double a heavy mass.", "Values are capped at 50 mₑ. A heavier mass is only rough, and the interpolation's noise can make it far too light.", "Coordinates of k are in the reciprocal axes of the conventional cell.", "The remaining notes are on the crystal's structure and ground state.", "r²SCAN binds trivalent Yb too weakly, by about 0.6 eV for each Yb atom beyond its usual error, and divalent YbCl₂ by 0.4, in our tests against measurement. It also puts Yb's filled 4f levels too high, which narrows the gap of a compound of divalent Yb or closes it.", "Beside the open 4f shell of trivalent Ce, Eu or Yb, the gap in r²SCAN usually opens at the 4f levels, and was 4 to 8 times too narrow in our tests on five oxides.", "With spin–orbit coupling a gap in r²SCAN is usually too narrow, so it needn't be nearer the real one than the gap without.", "r²SCAN can choose the wrong magnetic order, or give one to a crystal that really has none."], "caution": "Some of these results are doubtful; see the notes after them.", "values": {"electron_mass_mₑ": 13, "electron_masses_by_direction_mₑ": {"along a": 8.1, "along b": 9.5, "normal to the ab plane": "over 50"}, "electron_density_of_states_mass_mₑ": 9.0, "effective_density_of_conduction_states_at_300_K_per_cm3": 6.7e+20, "conduction_bottom_at": "zone-boundary point k = (0.5, 0.5, 0)", "distance_to_the_next_conduction_band_of_its_spin_eV": 0.0, "distance_to_the_conduction_bottom_of_the_other_spin_eV": 3.67, "hole_mass_mₑ": 6.3, "hole_masses_by_direction_mₑ": {"along b": 3.0, "at 3° from a": 7.7, "at 3° from the normal to the ab plane": "over 50"}, "hole_density_of_states_mass_mₑ": 4.1, "effective_density_of_valence_states_at_300_K_per_cm3": 2.1e+20, "valence_top_at": "Γ", "distance_to_the_next_valence_band_of_its_spin_eV": 0.0, "distance_to_the_valence_top_of_the_other_spin_eV": 0.23}, "structure": {"cell": {"a": 6.399, "b": 5.275, "c": 11.246, "beta": 96.25}, "sites": [["Ba", "2e", 0.0915, 0.25, 0.2042], ["Ba", "2e", 0.3441, 0.25, 0.5767], ["Yb", "2e", 0.3477, 0.25, 0.9145], ["B", "2e", 0.6231, 0.25, 0.2715], ["B", "2e", 0.7885, 0.25, 0.9287], ["O", "2e", 0.4769, 0.25, 0.3522], ["O", "2e", 0.9938, 0.25, 0.91], ["O", "4f", 0.2917, 0.5263, 0.7657], ["O", "4f", 0.3276, 0.5297, 0.0653], ["Cl", "2e", 0.8517, 0.25, 0.5873]], "relaxed_in": "r²SCAN", "starting_structure": "a measured one from the Crystallography Open Database"}, "ground_state": {"method": "r²SCAN", "program": "dft", "energy_above_hull_meV_per_atom": 0, "magnetic_order": "ferromagnetic", "kind_of_order_is_decided_in_this_method": false}, "notes_on_the_results": {"notes": ["Electrons, whose edge lies at the zone-boundary point k = (0.5, 0.5, 0): 8.09 mₑ along a, 9.53 along b and over 14000 normal to the ab plane, with a harmonic mean of 13.1. Their density-of-states mass, that of one band with both spins which would hold as many carriers as all their valleys do, is 8.96 mₑ. Two bands of one spin meet at the edge. The other spin's edge lies about 3.67 eV higher.", "Holes, whose edge lies at Γ: 2.98 mₑ along b, 7.73 at 3° from a and 130 at 3° from the normal to the ab plane, with a harmonic mean of 6.34. Their density-of-states mass, that of one band with both spins which would hold as many carriers as all their valleys do, is 4.11 mₑ. At the edge's own wavevector, the next band of its spin lies 0.21 eV lower. Among the states within 0.1 eV of the edge, that vertical distance falls to zero. The other spin's edge lies about 0.23 eV lower.", "HSE06 puts the valence top at zone-boundary point k = (0.5, 0, 0), so the holes' masses may differ from these.", "The gap of these bands, 0.93 eV, is well under HSE06's, 4.61, so their edges may be other states than the real ones, or have other shapes.", "The remaining notes are on the crystal's structure and ground state.", "The magnetic order is undecided, since the lowest states are too close to rank with confidence.", "The gap depends on the order: in r²SCAN and on the same k-points, another state, with opposed spins and no net moment, has a gap that is 0.15 eV wider."], "on_the_method": {"known_error": "We have no test on magnets or on bands as narrow as its electrons' and holes', whose masses depend strongly on the functional, and whose real carriers often hop as small polarons."}}, "run_times": {"this_property": ["r²SCAN single point with band energies, 6 runs (24 atoms, 120 k-points, spin-polarised): from 1.9 min (bands at 1 k-point) to 4.0 min (bands at 320 k-points) on 16 vCPUs (AMD EPYC), summing to 17 min.", "BoltzTraP2, band interpolation and Boltzmann transport (24 atoms, 13 bands, 378 irreducible k-points): 6 s on 4 vCPUs (AMD EPYC).", "Together these used 4.5 vCPU-hours."]}}